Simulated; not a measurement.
{"formula": "RbVO2(SeO4)·3H2O", "space_group": "P2_1", "property": "orbital make-up of the electronic states", "method": {"name": "r²SCAN, with Löwdin's projections of the states", "program": "our DFT code", "known_error": "In our tests on 61 crystals, our DFT code and VASP agreed within 0.05 eV on a centre and 1 point on a share nine times in ten, but another choice of orbitals often changes a share by 10 to 60% of itself, and typically moves a centre by 0.1 eV, or by 0.3 for an early metal's d and 0.7 for a metal's p."}, "notes": ["Our DFT code projects the states on free atoms' orbitals, made orthogonal by Löwdin's method, and our own script averages over energy, so counts and shares are approximate.", "A shell's centre is the mean energy of the middle 80% of its filled states, over all its element's atoms, and its marks are the means around their 10% and 90% points. Its count includes its share of the bonds, so a formally empty shell has one too.", "What a shell has below the lowest energy that is counted, as in the 2s bands of N, O and F, is left out, so its count can be short.", "Energies are from the valence-band top, and states are counted down to −12 eV, or −17 for Rb 4p. A shell may have gaps between its marks, so its centre is a mean and needn't be a level. Weight in a distant band can pull a mark far out, and the centre too.", "The shares of the highest filled and the lowest empty state are means over any states that are degenerate with them. Those within 0.3 eV can differ, since a flatter band nearby can outweigh that state.", "The rest of the states lies in shells that aren't named, such as most elements' outer s, or in no orbital, as between the atoms. Most metals' empty p shells aren't projected on, so their neighbours' counts and shares take in part of that weight.", "These states are calculated without spin–orbit coupling, which would split Rb 4p and Se 4p.", "The remaining notes are on the crystal's structure and ground state.", "In a chromate or an alkali metal's vanadate, the gap in r²SCAN can be too wide, as four were by 15 to 23% in our tests."], "structure": {"cell": {"a": 6.376, "b": 9.924, "c": 6.855, "beta": 108.15}, "sites": [["Rb", "2a", 0.1795, 0.0012, 0.1766], ["V", "2a", 0.1239, 0.3469, 0.3886], ["H", "2a", 0.0258, 0.114, 0.6453], ["H", "2a", 0.1872, 0.6162, 0.2774], ["H", "2a", 0.2771, 0.5522, 0.6913], ["H", "2a", 0.3201, 0.4205, 0.8134], ["H", "2a", 0.3925, 0.6782, 0.0878], ["H", "2a", 0.4739, 0.203, 0.6876], ["Se", "2a", 0.4188, 0.8511, 0.7336], ["O", "2a", 0.047, 0.297, 0.1531], ["O", "2a", 0.066, 0.5594, 0.294], ["O", "2a", 0.1655, 0.8778, 0.5705], ["O", "2a", 0.1863, 0.2073, 0.5236], ["O", "2a", 0.2191, 0.4607, 0.6898], ["O", "2a", 0.3773, 0.7112, 0.2157], ["O", "2a", 0.4313, 0.401, 0.415], ["O", "2a", 0.4525, 0.6916, 0.7909], ["O", "2a", 0.4686, 0.9469, 0.9338]], "relaxed_in": "r²SCAN", "starting_structure": "a calculated one from the Materials Project"}, "values": {"filled_shells": {"Rb 4p": {"electrons_per_atom": 6.0, "centre_eV": -7.63, "lower_mark_eV": -7.7, "upper_mark_eV": -7.4}, "V 3d": {"electrons_per_atom": 2.9, "centre_eV": -2.61, "lower_mark_eV": -4.8, "upper_mark_eV": -1.3}, "H 1s": {"electrons_per_atom": 0.4, "centre_eV": -6.36, "lower_mark_eV": -7.0, "upper_mark_eV": -3.5}, "Se 4p": {"electrons_per_atom": 1.4, "centre_eV": -5.39, "lower_mark_eV": -6.3, "upper_mark_eV": -3.1}, "O 2p": {"electrons_per_atom": 4.9, "centre_eV": -2.44, "lower_mark_eV": -6.4, "upper_mark_eV": -0.5}}, "shares_within_0.3_eV_of_the_valence_band_top_percent": {"O 2p": 98, "the rest": 1}, "shares_within_0.3_eV_of_the_conduction_band_bottom_percent": {"V 3d": 67, "O 2p": 23, "H 1s": 1, "Se 4p": 1, "the rest": 8}, "shares_of_the_highest_filled_state_percent": {"O 2p": 98, "the rest": 1}, "shares_of_the_lowest_empty_state_percent": {"V 3d": 67, "O 2p": 22, "H 1s": 2, "Se 4p": 1, "the rest": 9}}, "ground_state": {"method": "r²SCAN", "program": "our DFT code", "energy_above_hull_meV_per_atom": 1, "magnetic_order": "none"}, "notes_on_the_results": {"notes": ["The highest energy at which Rb 4p holds most of the states is −7.55 eV, and the next band begins 0.45 eV above that."]}, "run_times": {"this_property": ["Our DFT code, r²SCAN single point with density of states (36 atoms, 48 k-points, 486-point k-mesh for the density of states): 2.4 min on 16 vCPUs (AMD EPYC)."]}}